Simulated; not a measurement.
{"series": "Exchange of C5Me5 in Ti(C5Me5)(OMe)3 with a co-reactant, in the gas", "what_changes": "the co-reactant", "about": "These values are gathered from the members' own records, and the series may have further members that aren't given here. A pair of members is compared in the methods that have both. The methods disagree on it if two put it in opposite orders, each by more than any stated margin, and it's otherwise too close to tell if one is within that margin. Signs are counted likewise. A percentage is null where the mean size is within the margin. Agreement between methods doesn't show that they're right.", "quantities": [{"quantity": "the reaction's enthalpy at 298 K, in kJ/mol", "methods_and_checks": ["Single points, in Gaussian bases, on PBE0-D3(BJ) structures, with shared vibrational and spin–orbit terms. CCSD(T) is in a triple-zeta basis, with MP2's correction to quadruple zeta. A member may never have been made. The check that follows covers only the members that are marked as within it. On 30 measured exchange enthalpies (nearly all the mean, per ligand, of replacing all of a centre's halides, methyls or hydrides with HF or water), ωB97M-V is off by a mean of 5 kJ/mol (11%), and passes the marks that were set beforehand."], "members": [{"member": "H2, which leaves H on the centre and gives H–C5Me5", "ωB97M-V": 139.6, "PBE0-D3(BJ)": 141.3, "r²SCAN-D4": 152.4, "ωB97M(2)": 157.7, "CCSD(T)": 157.6}, {"member": "HF, which leaves F on the centre and gives H–C5Me5", "ωB97M-V": -38.8, "PBE0-D3(BJ)": -37.5, "r²SCAN-D4": -47.1, "ωB97M(2)": -25.3, "CCSD(T)": -19.7}, {"member": "NH3, which leaves NH2 on the centre and gives H–C5Me5", "ωB97M-V": 74.9, "PBE0-D3(BJ)": 73.8, "r²SCAN-D4": 72.7, "ωB97M(2)": 89.0, "CCSD(T)": 85.7}, {"member": "H2O, which leaves OH on the centre and gives H–C5Me5", "ωB97M-V": 19.3, "PBE0-D3(BJ)": 19.8, "r²SCAN-D4": 13.9, "ωB97M(2)": 32.7, "CCSD(T)": 33.0}], "agreement": {"margin": 4.0, "all methods": {"on_each_member's_sign": {"agree": 4, "disagree": 0}, "on_each_pair's_order": {"agree": 6, "disagree": 0}}, "PBE0-D3(BJ) against ωB97M-V": {"on_each_member's_sign": {"agree": 4, "disagree": 0}, "on_each_pair's_order": {"agree": 6, "disagree": 0}, "mean_difference": 0.6, "mean_absolute_difference_as_percent_of_the_mean_size": 1.7, "mean_absolute_difference_in_changes_between_members_as_percent_of_their_mean_size": 1.6}, "r²SCAN-D4 against ωB97M-V": {"on_each_member's_sign": {"agree": 4, "disagree": 0}, "on_each_pair's_order": {"agree": 6, "disagree": 0}, "mean_difference": -0.775, "mean_absolute_difference_as_percent_of_the_mean_size": 10.5, "mean_absolute_difference_in_changes_between_members_as_percent_of_their_mean_size": 11.3}, "ωB97M(2) against ωB97M-V": {"on_each_member's_sign": {"agree": 4, "disagree": 0}, "on_each_pair's_order": {"agree": 6, "disagree": 0}, "mean_difference": 14.8, "mean_absolute_difference_as_percent_of_the_mean_size": 21.7, "mean_absolute_difference_in_changes_between_members_as_percent_of_their_mean_size": 2.5}, "CCSD(T) against ωB97M-V": {"on_each_member's_sign": {"agree": 4, "disagree": 0}, "on_each_pair's_order": {"agree": 6, "disagree": 0}, "mean_difference": 15.4, "mean_absolute_difference_as_percent_of_the_mean_size": 22.6, "mean_absolute_difference_in_changes_between_members_as_percent_of_their_mean_size": 4.9}}}, {"quantity": "the saddle point's enthalpy over the separate reactants at 298 K, in kJ/mol", "methods_and_checks": ["Single points, in Gaussian bases, on PBE0-D3(BJ) structures, with shared vibrational and spin–orbit terms. CCSD(T) is in a triple-zeta basis, with MP2's correction to quadruple zeta. A member may never have been made. The check that follows covers only the members that are marked as within it. A check on 9 measured activation energies (of β-hydride elimination from alkyls of B, Al and Ga, and of the decay of SiH4, Si2H6 and GeH4) missed its marks, as only 5 gave a saddle in PBE0. With ωB97M-V added for such saddles, 9 of the same cases give one, and ωB97M-V is off by a mean of 10 kJ/mol (6.3%), and most on Si2H6, whose saddle lies under its products. Its changes between like molecules are 83% off, and too few are clear for a verdict. Any complex of the two reactants isn't calculated here. Where a Lewis acid meets a base such as NH3 or H2O, the barrier from their complex can be higher by 100 kJ/mol or more."], "members": [{"member": "H2, which leaves H on the centre and gives H–C5Me5", "ωB97M-V": 218.2, "PBE0-D3(BJ)": 211.0, "r²SCAN-D4": 206.3, "ωB97M(2)": 223.0, "CCSD(T)": 222.6}, {"member": "HF, which leaves F on the centre and gives H–C5Me5", "ωB97M-V": 78.4, "PBE0-D3(BJ)": 68.7, "r²SCAN-D4": 47.3, "ωB97M(2)": 83.5}, {"member": "NH3, which leaves NH2 on the centre and gives H–C5Me5", "ωB97M-V": 168.6, "PBE0-D3(BJ)": 139.8, "r²SCAN-D4": 136.1, "ωB97M(2)": 177.5}, {"member": "H2O, which leaves OH on the centre and gives H–C5Me5", "ωB97M-V": 115.8, "PBE0-D3(BJ)": 104.1, "r²SCAN-D4": 85.4, "ωB97M(2)": 120.0}], "agreement": {"margin": 4.0, "all methods": {"on_each_member's_sign": {"agree": 4, "disagree": 0}, "on_each_pair's_order": {"agree": 6, "disagree": 0}}, "PBE0-D3(BJ) against ωB97M-V": {"on_each_member's_sign": {"agree": 4, "disagree": 0}, "on_each_pair's_order": {"agree": 6, "disagree": 0}, "mean_difference": -14.3, "mean_absolute_difference_as_percent_of_the_mean_size": 9.9, "mean_absolute_difference_in_changes_between_members_as_percent_of_their_mean_size": 14.1}, "r²SCAN-D4 against ωB97M-V": {"on_each_member's_sign": {"agree": 4, "disagree": 0}, "on_each_pair's_order": {"agree": 6, "disagree": 0}, "mean_difference": -26.5, "mean_absolute_difference_as_percent_of_the_mean_size": 18.2, "mean_absolute_difference_in_changes_between_members_as_percent_of_their_mean_size": 13.2}, "ωB97M(2) against ωB97M-V": {"on_each_member's_sign": {"agree": 4, "disagree": 0}, "on_each_pair's_order": {"agree": 6, "disagree": 0}, "mean_difference": 5.75, "mean_absolute_difference_as_percent_of_the_mean_size": 4.0, "mean_absolute_difference_in_changes_between_members_as_percent_of_their_mean_size": 3.0}}}]}